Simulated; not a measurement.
{"title": "Selective deposition: binding and first reactions of EtI [iodoethane] on amorphous Al₂O₃ with 7.2 OH per nm²", "notation": "A star marks what is bound to the surface.", "series": [{"series": "Selective deposition: EtI [iodoethane] on each surface", "what_changes": "the surface"}, {"series": "Selective deposition: each inhibitor on amorphous Al₂O₃ with 7.2 OH per nm²", "what_changes": "the inhibitor"}], "method": {"slab": "The slab was cut from a glass that the learned potential PET-MAD-S 1.6 quenched from the melt, and that r²SCAN+rVV10 relaxed to zero stress. Its lower part is held, and carries three split water molecules. That potential placed the water, and annealed the slab, and r²SCAN+rVV10 then chose among several forms. For this record DFT relaxed all but the 52 held atoms of the slab's 111 (Al₃₆H₁₄O₆₁), in a periodic cell of 10.36 by 10.70 Å at 90° (1.11 nm²) that is 30 Å high.", "dft": "Plane-wave PAW DFT, with a cutoff of 540 eV (around which the plane waves fade out), the Γ point alone, Gaussian smearing of 0.01 eV and a dipole correction. Each gas is one molecule in a box, at the same cutoff. Structures were converged on r²SCAN+rVV10's own forces, to 0.03 eV/Å unless a doubt says otherwise, by our optimiser, in which a learned potential only chooses the next point. Each energy is then a single point with a search for lower electronic states, magnetic ones included. The values in HSE06-D3(BJ), optB88-vdW, rev-vdW-DF2 and ωB97M-V are such single points on r²SCAN+rVV10's structures, and not those methods' own minima or saddles.", "search_for_poses": "Poses of the whole molecule were proposed by the learned potential PET-MAD-S 1.6.0 and another learned potential, from 240 starts and by brief heating. DFT relaxed 7 of the lowest. The bound state is the lowest that stayed whole, of those and of the reactions' own starts, and a lower one may exist.", "search_for_reactions": "The sorts of reaction were chosen by rule, from the molecule's groups and the face's sites. Each was searched with the potential PET-MAD (PET-MAD-S 1.6, learned from r²SCAN without spin), with D3(BJ) added, from many docked starts at a few sites of each kind and from the lowest poses, by climbing from half-made bonds and by driving them. A second search with a learned potential proposed further paths. DFT followed the likeliest paths of the likeliest sorts, going by their tops and by how firmly their products are held. A product is its own path's, and a lower one may lie at another site. A saddle has a negative curvature in DFT, and was followed down on both sides. No barrier was searched for between the gas, the bound state and a path's own start. A lower path, or another reaction altogether, may exist.", "warnings": "The optimiser's points go through the program's interface for dynamics, which can warn of a trajectory's energy whenever the search jumps to an unrelated structure. A real change of electronic state at a given structure shows against its single point, and is then listed as a doubt.", "states": "All of these are r²SCAN+rVV10's, unless a key names another method. An atom's number is its place in the cell, and a bonded neighbour is any atom within about 1.3 times the sum of the covalent radii, which at a saddle can be a mere contact. Energies count from the surface before the step, with any arriving gas far away. An imaginary wavenumber is from DFT's curvature along a direction that the optimiser's model gave, so its size is a lower limit. A slab's gap and edges are those of the whole thin slab at its k-points, surface states and underside included, so they aren't the material's own. Where a molecule has no bound empty level, its LUMO is a state of its box. The dipole is the whole cell's, and is positive where its positive end is on top. Lists of vibrations hold the other atoms still, and so can give a smaller imaginary one. Positions are those of the molecule and the atoms that hold it, with the vacuum along +z."}, "known_errors": ["This method's transition states missed our check against measurements: r²SCAN+rVV10 put 18 of 19, mostly of small molecules on silicon and metals, lower against the gas than experiments do, and was off by 0.38 eV on average (76% of their mean size, or 3.7 decades in a rate at 250 °C), and rev-vdW-DF2 by 0.30 eV (59%). A second check judged r²SCAN+rVV10's mean errors by pass marks that we fixed beforehand. Its measurements are mostly of small molecules, and its desorptions mostly of weakly bound ones, near 200 K. The 55 free-energy barriers to desorption from metals were 22% off, mostly too high, which passes, but is no better than guessing one value for all (rev-vdW-DF2 was 30% off, mostly too low, and misses). Without Au and Ag r²SCAN+rVV10's error is 32%, which would miss. The 31 on bare oxides and graphite were 18% off, which passes (rev-vdW-DF2 was 29% off, and misses). The 20 prefactors of desorption were 1.5 decades off, mostly too high, which only just passes, but is no better than guessing one value for all. The 16 free-energy barriers to a first reaction on metals were 26% off, mostly too low, which misses (rev-vdW-DF2 was 26% off, mostly too low, and misses). The 14 free-energy barriers to a layer's decomposition on metals were 51% off, mostly too high, which misses, and is no better than guessing one value for all (rev-vdW-DF2 was 50% off, and misses). The worst was four times too high, in a perfect layer that left its fragments no free site, and 3 more layers gave no value. The 10 chances that a precursor reacts at a collision were 4.2 decades off, too high in 8, which misses, and is no better than guessing one value for all (rev-vdW-DF2 was 4.0 decades off, too high in 8, and misses). About half of those references are our estimates from the dose that saturates a face, whereas the calculation is for its best site. The 12 chances that H₂ or CH₄ reacts at a collision with a metal were 1.6 decades off, too high in 12, which passes (rev-vdW-DF2 was 1.0 decades off, too high in 10, and passes). The 43 full layers' densities were 27% off, which misses. On metals the outcome was right for 42 of 43 molecules that react on heating, and 18 of 27 that leave whole, which misses. Another 5 of its slowest cases hadn't ended. No rate was checked for a precursor of Mo, Ru or Hf, on a native oxide, or for any precursor on a layer.", "In r²SCAN+rVV10, 39 bound states moved by 0.02 eV on average (1% of the binding), and by 0.2 eV at most. The tops of 34 fastest reactions moved by 0.11 eV (11% of the barrier): four were lower by 0.1 to 0.5 eV, and three were higher, the worst by 0.8 and 1.2 eV. Once a slower reaction's top fell by 0.5 eV, which made it the fastest. Both searches share their potentials and their rules for sites, so they can miss the same path.", "Outside the rates, energies are electronic ones, extrapolated to no smearing, with no zero-point, thermal or entropy terms and no spin–orbit coupling. They hold for this slab and coverage, and the slab's size wasn't varied for this case.", "The face is one ideal slab, without steps, defects or impurities other than any that its description names, and it carries one such molecule in each cell.", "These are calculated steps on ideal slabs, and no forecast of whether or where a film grows, even where the methods agree. A rule that we built on such steps called 22 of 50 published cases of selective deposition rightly (44%), where always saying “no selectivity” gets 25.", "The Al₂O₃ slab isn't in its lowest form. The values here count from the slab as it was prepared, unless they say otherwise."], "doubts": ["This is one patch of 1.1 nm² of one glass, whose sites differ from each other and from other patches'."], "binding": {"value": {"quantity": "adsorption energy, which is negative where it binds. With its sign turned it's the barrier to desorption, if none lies in the way of adsorption", "eV": {"r²SCAN+rVV10": -0.66, "HSE06-D3(BJ)": -0.77, "optB88-vdW": -0.76, "rev-vdW-DF2": -0.6, "ωB97M-V": -0.71}, "agreement": "The slab's 5 methods with dispersion agree on the sign, and span 0.17 eV, or 26% of r²SCAN+rVV10's value."}, "relaxed_poses_above_the_lowest_in_r²SCAN+rVV10_eV": "0.00, 0.01, 0.02, 0.02, 0.02, 0.03, 0.08. These are the relaxations' own energies, before any search for a lower magnetic state.", "held_by": "1 bond between its I and the face's Al", "shortest_distances_Å": {"its I to the face's Al": 3.13}, "states": {"the surface alone": {"bonded_neighbours_Å": {"Al65": "O45 1.72, O78 1.76, O76 1.78, O81 1.80", "Al89": "O90 1.82, O81 1.85, O71 1.85, O56 1.88, O78 1.93"}, "bader_charges_e": {"Al65": 2.57, "Al89": 2.59}, "gap_eV": {"r²SCAN+rVV10": 4.59, "HSE06-D3(BJ)": 5.68}, "band_edges_from_the_vacuum_eV": {"r²SCAN+rVV10": {"highest_filled": -6.72, "lowest_empty": -2.14}, "HSE06-D3(BJ)": {"highest_filled": -7.6, "lowest_empty": -1.92}}, "dipole_e_Å": -0.24}, "the free molecule": {"bonded_neighbours_Å": {"I114": "C113 2.17", "H119": "C113 1.09"}, "bader_charges_e": {"I114": -0.05, "H119": 0.04}, "homo_lumo_gap_eV": {"r²SCAN+rVV10": 4.81, "HSE06-D3(BJ)": 5.56}}, "the bound molecule": {"bonded_neighbours_Å": {"Al65": "O45 1.71, O78 1.76, O76 1.79, O81 1.79", "Al89": "O90 1.82, O71 1.86, O81 1.86, O78 1.94, O56 1.96, I114 3.13", "I114": "C113 2.18, Al89 3.13", "H119": "C113 1.09"}, "bader_charges_e": {"Al65": 2.57, "Al89": 2.59, "I114": -0.05, "H119": 0.06, "sum over the atoms from the gas": 0.04}, "gap_eV": {"r²SCAN+rVV10": 4.61, "HSE06-D3(BJ)": 5.55}, "dipole_e_Å": -0.08}}, "vibrations": {"method": "r²SCAN+rVV10, harmonic, with imaginary wavenumbers written as negative", "moving_atoms": "C2H5I", "zero_point_energy_less_the_reactants_eV": 0.02, "wavenumbers_per_cm": [3156, 3114, 3088, 3076, 3011, 1500, 1470, 1465, 1395, 1256, 1223, 1070, 999, 963, 752, 489, 299, 256, 138, 95, 57, 43, 32, 21]}, "positions_Å": "O45 5.23 5.97 12.61; O56 8.60 5.92 13.53; Al65 5.14 6.14 14.32; O71 8.89 6.75 15.95; O76 3.50 6.56 14.88; O78 6.49 7.14 14.82; O81 6.04 4.70 14.89; Al89 7.63 5.62 15.20; O90 8.66 4.13 15.36; C112 4.51 3.20 17.71; C113 4.59 4.69 17.90; I114 6.64 5.37 18.16; H115 4.89 2.66 18.58; H116 5.03 2.90 16.81; H117 3.45 2.93 17.58; H118 4.10 5.04 18.81; H119 4.23 5.25 17.04"}, "reactions": [{"sort": "exchange of its I with the face's O–H", "equation": "O–H* + EtI → O–C₂H₅* + HI", "reacting_bonds": {"where_the_path's_search_began": "at an OH bonded to one Al, with the proton of a neighbour, an OH bonded to two Al", "bonds_to_form": ["H101–I114", "C113–O106"], "bonds_to_break": ["O100–H101", "C113–I114"], "pairs_that_the_search_drew_together": ["H107–O100"], "bonds_free_to_break_or_stay": ["O106–H107"]}, "outcome": "Three saddles were found on the path.", "values": [{"quantity": "barrier, from the bound molecule to the highest saddle", "eV": {"r²SCAN+rVV10": 0.85, "HSE06-D3(BJ)": 0.92, "optB88-vdW": 0.89, "rev-vdW-DF2": 0.83, "ωB97M-V": 0.98}, "agreement": "The slab's 5 methods with dispersion span 0.15 eV, or 18% of r²SCAN+rVV10's value."}, {"quantity": "energy of the highest saddle, from the reactants apart", "eV": {"r²SCAN+rVV10": 0.2, "HSE06-D3(BJ)": 0.15, "optB88-vdW": 0.13, "rev-vdW-DF2": 0.24, "ωB97M-V": 0.27}, "agreement": "The slab's 5 methods with dispersion agree on the sign, and span 0.14 eV, or 70% of r²SCAN+rVV10's value."}, {"quantity": "largest rise to a saddle on the path itself, between the two states that give it in r²SCAN+rVV10", "definition": "The energy of saddle 3 less that of intermediate 1. It's the path's largest rise from a minimum to a later saddle.", "eV": {"r²SCAN+rVV10": 1.1, "HSE06-D3(BJ)": 1.13, "optB88-vdW": 0.92, "rev-vdW-DF2": 0.93, "ωB97M-V": 1.23}, "agreement": "The slab's 5 methods with dispersion span 0.31 eV, or 28% of r²SCAN+rVV10's value."}, {"quantity": "reaction energy with all the products on the surface, from the reactants apart", "eV": {"r²SCAN+rVV10": 0.17, "HSE06-D3(BJ)": 0.03, "optB88-vdW": 0.08, "rev-vdW-DF2": 0.21, "ωB97M-V": 0.15}, "agreement": "The slab's 5 methods with dispersion agree on the sign, and span 0.18 eV, or 106% of r²SCAN+rVV10's value."}, {"quantity": "reaction energy with the by-product in the gas, from the reactants apart", "eV": {"r²SCAN+rVV10": 0.38, "HSE06-D3(BJ)": 0.34, "optB88-vdW": 0.32, "rev-vdW-DF2": 0.38, "ωB97M-V": 0.32}, "agreement": "The slab's 5 methods with dispersion agree on the sign, and span 0.06 eV, or 16% of r²SCAN+rVV10's value."}, {"quantity": "desorption energy of the by-product, which includes the surface's relaxation afterwards, with no barrier searched for", "eV": {"r²SCAN+rVV10": 0.21, "HSE06-D3(BJ)": 0.31, "optB88-vdW": 0.25, "rev-vdW-DF2": 0.17, "ωB97M-V": 0.18}, "agreement": "The slab's 5 methods with dispersion agree on the sign, and span 0.14 eV, or 67% of r²SCAN+rVV10's value."}], "notes": ["Where two minima follow each other on the path, the saddle between them wasn't located. They can differ in conformation or in bonding."], "states": [{"state": "the path's start", "is": "a minimum", "energy_eV": -0.64, "lengths_Å": {"H101–I114": 2.72, "C113–O106": 3.23, "O100–H101": 0.96, "C113–I114": 2.19, "H107–O100": 3.51, "O106–H107": 0.96}, "bonded_neighbours_Å": {"O100": "H101 0.96, Al84 1.82, Al75 1.88", "H101": "O100 0.96", "O106": "H107 0.96, Al75 1.73", "H107": "O106 0.96", "C113": "H119 1.09, H118 1.09, C112 1.50, I114 2.19", "I114": "C113 2.19"}, "bader_charges_e": {"O100": -1.52, "H101": 0.61, "O106": -1.42, "H107": 0.57, "C113": -0.09, "I114": -0.07, "sum over the atoms from the gas": 0.05}, "gap_eV": {"r²SCAN+rVV10": 4.36, "HSE06-D3(BJ)": 5.21}, "dipole_e_Å": -0.25}, {"state": "saddle 1", "is": "a saddle", "energy_eV": 0.11, "lengths_Å": {"H101–I114": 2.73, "C113–O106": 2.03, "O100–H101": 0.97, "C113–I114": 2.83, "H107–O100": 3.25, "O106–H107": 0.96}, "angles_deg": {"O100–H101–I114": 153, "C113–I114–H101": 131, "I114–C113–O106": 161, "H107–O106–C113": 102}, "imaginary_wavenumber_per_cm": 358, "bonded_neighbours_Å": {"O100": "H101 0.97, Al84 1.83, Al75 1.87", "H101": "O100 0.97", "O106": "H107 0.96, Al75 1.78", "H107": "O106 0.96", "C113": "H119 1.07, H118 1.08, C112 1.49", "I114": "none"}, "bader_charges_e": {"O100": -1.53, "H101": 0.62, "O106": -1.29, "H107": 0.58, "C113": 0.11, "I114": -0.55}, "gap_eV": {"r²SCAN+rVV10": 3.32, "HSE06-D3(BJ)": 4.08}, "dipole_e_Å": -0.3}, {"state": "intermediate 1", "is": "a minimum", "energy_eV": -0.9, "lengths_Å": {"H101–I114": 2.54, "C113–O106": 1.48, "O100–H101": 0.98, "C113–I114": 4.33, "H107–O100": 3.58, "O106–H107": 0.97}, "bonded_neighbours_Å": {"O100": "H101 0.98, Al84 1.82, Al75 1.84", "H101": "O100 0.98", "O106": "H107 0.97, C113 1.48, Al75 1.89", "H107": "O106 0.97", "C113": "H119 1.09, H118 1.09, O106 1.48, C112 1.50", "I114": "none"}, "bader_charges_e": {"O100": -1.54, "H101": 0.62, "O106": -1.25, "H107": 0.62, "C113": 0.43, "I114": -0.74}, "gap_eV": {"r²SCAN+rVV10": 3.13, "HSE06-D3(BJ)": 3.72}, "dipole_e_Å": -0.57, "other_bonds_since_the_reactants": "O69–H108 formed, and O79–H108 parted"}, {"state": "intermediate 2", "is": "a minimum", "energy_eV": -0.83, "lengths_Å": {"H101–I114": 2.52, "C113–O106": 1.48, "O100–H101": 0.98, "C113–I114": 4.3, "H107–O100": 2.57, "O106–H107": 0.97}, "other_bonds_since_the_reactants": "O69–H108 formed, and O79–H108 parted"}, {"state": "saddle 2", "is": "a saddle", "energy_eV": -0.06, "lengths_Å": {"H101–I114": 2.43, "C113–O106": 1.46, "O100–H101": 0.99, "C113–I114": 4.02, "H107–O100": 1.2, "O106–H107": 1.24}, "angles_deg": {"O100–H101–I114": 170, "C113–I114–H101": 168, "I114–C113–O106": 141, "H107–O106–C113": 114}, "imaginary_wavenumber_per_cm": 644, "bonded_neighbours_Å": {"O100": "H101 0.99, H107 1.20, Al84 1.81", "H101": "O100 0.99", "O106": "H107 1.24, C113 1.46, Al75 1.78", "H107": "O100 1.20, O106 1.24", "C113": "H118 1.09, H119 1.10, O106 1.46, C112 1.51", "I114": "none"}, "bader_charges_e": {"O100": -1.43, "H101": 0.61, "O106": -1.34, "H107": 0.64, "C113": 0.48, "I114": -0.72}, "gap_eV": {"r²SCAN+rVV10": 2.96, "HSE06-D3(BJ)": 3.55}, "dipole_e_Å": -0.68, "other_bonds_since_the_reactants": "O69–H108 formed, and Al75–O100 and O79–H108 parted"}, {"state": "intermediate 3", "is": "a minimum", "energy_eV": -0.13, "lengths_Å": {"H101–I114": 2.27, "C113–O106": 1.44, "O100–H101": 1.02, "C113–I114": 4.06, "H107–O100": 1.01, "O106–H107": 1.69}, "other_bonds_since_the_reactants": "O69–H108 formed, and Al75–O100 and O79–H108 parted"}, {"state": "saddle 3", "is": "a saddle", "energy_eV": 0.2, "lengths_Å": {"H101–I114": 1.75, "C113–O106": 1.41, "O100–H101": 1.48, "C113–I114": 3.82, "H107–O100": 0.97, "O106–H107": 2.12}, "angles_deg": {"O100–H101–I114": 171, "C113–I114–H101": 148, "I114–C113–O106": 157, "H107–O106–C113": 128}, "imaginary_wavenumber_per_cm": 196, "bonded_neighbours_Å": {"O100": "H107 0.97, Al84 1.86, Al75 2.19", "H101": "I114 1.75", "O106": "C113 1.41, Al75 1.73", "H107": "O100 0.97", "C113": "H118 1.10, H119 1.11, O106 1.41, C112 1.52", "I114": "H101 1.75"}, "bader_charges_e": {"O100": -1.41, "H101": 0.24, "O106": -1.41, "H107": 0.62, "C113": 0.6, "I114": -0.3}, "gap_eV": {"r²SCAN+rVV10": 3.88, "HSE06-D3(BJ)": 4.67}, "dipole_e_Å": -0.57, "other_bonds_since_the_reactants": "O69–H108 formed, and O79–H108 parted"}, {"state": "the path's end", "is": "a minimum", "energy_eV": 0.17, "lengths_Å": {"H101–I114": 1.64, "C113–O106": 1.4, "O100–H101": 1.89, "C113–I114": 3.62, "H107–O100": 0.97, "O106–H107": 2.4}, "bonded_neighbours_Å": {"O100": "H107 0.97, Al84 1.85, Al75 2.01", "H101": "I114 1.64", "O106": "C113 1.40, Al75 1.73", "H107": "O100 0.97", "C113": "H118 1.10, H119 1.11, O106 1.40, C112 1.52", "I114": "H101 1.64"}, "bader_charges_e": {"O100": -1.45, "H101": 0.05, "O106": -1.41, "H107": 0.6, "C113": 0.63, "I114": -0.05}, "gap_eV": {"r²SCAN+rVV10": 3.72, "HSE06-D3(BJ)": 4.73}, "dipole_e_Å": -0.45, "other_bonds_since_the_reactants": "O69–H108 formed, and O79–H108 parted"}, {"state": "the surface after the step", "is": "a minimum", "lengths_Å": {"C113–O106": 1.4, "H107–O100": 0.96, "O106–H107": 3.21}, "bonded_neighbours_Å": {"O100": "H107 0.96, Al84 1.82, Al75 1.93", "O106": "C113 1.40, Al75 1.73", "H107": "O100 0.96", "C113": "H118 1.10, H119 1.11, O106 1.40, C112 1.52"}, "bader_charges_e": {"O100": -1.48, "O106": -1.41, "H107": 0.61, "C113": 0.65}, "gap_eV": {"r²SCAN+rVV10": 3.63, "HSE06-D3(BJ)": 4.66}, "band_edges_from_the_vacuum_eV": {"r²SCAN+rVV10": {"highest_filled": -5.82, "lowest_empty": -2.2}, "HSE06-D3(BJ)": {"highest_filled": -6.64, "lowest_empty": -1.98}}, "dipole_e_Å": -0.28, "other_bonds_since_the_reactants": "O69–H108 formed, and O79–H108 parted"}, {"state": "the leaving gas", "is": "a molecule of HI", "lengths_Å": {"H101–I114": 1.61}, "bonded_neighbours_Å": {"H101": "I114 1.61", "I114": "H101 1.61"}, "bader_charges_e": {"H101": -0.06, "I114": 0.06}, "homo_lumo_gap_eV": {"r²SCAN+rVV10": 5.61, "HSE06-D3(BJ)": 6.19}}], "vibrations_at_its_top": {"method": "r²SCAN+rVV10, harmonic, with imaginary wavenumbers written as negative", "moving_atoms": "C2H8AlIO4", "zero_point_energy_less_the_reactants_eV": -0.06, "wavenumbers_per_cm": [3629, 3109, 3079, 3007, 2971, 2874, 2817, 1501, 1479, 1466, 1401, 1381, 1340, 1311, 1185, 1164, 1117, 1093, 1015, 939, 908, 873, 804, 740, 734, 727, 648, 620, 533, 517, 467, 436, 415, 378, 362, 280, 271, 243, 210, 156, 148, 94, 78, 54, 47, 39, 24, -146]}, "positions_Å": {"saddle 3": "Al75 9.26 2.51 15.73; Al84 8.10 -0.10 15.71; O100 7.55 1.45 16.60; H101 6.15 1.43 17.08; O106 -0.41 2.32 17.30; H107 7.99 1.53 17.47; C112 0.72 0.91 18.89; C113 0.80 1.66 17.58; I114 4.59 1.24 17.84; H115 0.53 1.61 19.71; H116 1.63 0.36 19.10; H117 -0.11 0.20 18.88; H118 1.62 2.39 17.62; H119 1.06 0.94 16.78", "the surface after the step": "Al75 9.25 2.50 15.77; Al84 8.10 -0.03 15.68; O100 7.62 1.61 16.31; O106 10.19 2.40 17.21; H107 7.03 1.87 17.01; C112 11.57 0.82 18.40; C113 11.48 1.87 17.31; H115 11.25 1.24 19.36; H116 12.58 0.43 18.50; H117 10.91 -0.02 18.17; H118 12.20 2.67 17.52; H119 11.81 1.40 16.36"}, "notes_on_the_results": {"doubts": ["By intermediate 1, O79–H108 parted too. The energies include that."]}}, {"sort": "scission of its C–I bond", "equation": "EtI → I* + C₂H₅*", "reacting_bonds": {"where_the_path's_search_began": "with the molecule's C brought to an OH bonded to one Al, and its I to an Al atom bonded to four O, across the bond between those", "bonds_to_form": ["C113–O103", "I114–Al84"], "bonds_to_break": ["C113–I114"], "bonds_free_to_break_or_stay": ["O103–Al84"]}, "outcome": "One saddle was found on the path. The product has a lower form, which a learned potential found and DFT relaxed, and the way to it wasn't calculated. The reaction energy is that form's.", "doubts": ["Some of these results are doubtful; see the notes after them."], "values": [{"quantity": "barrier, from the bound molecule to the highest saddle", "eV": {"r²SCAN+rVV10": 1.3, "HSE06-D3(BJ)": 1.46, "optB88-vdW": 1.33, "rev-vdW-DF2": 1.33, "ωB97M-V": 1.54}, "agreement": "The slab's 5 methods with dispersion span 0.24 eV, or 18% of r²SCAN+rVV10's value."}, {"quantity": "energy of the highest saddle, from the reactants apart", "eV": {"r²SCAN+rVV10": 0.64, "HSE06-D3(BJ)": 0.69, "optB88-vdW": 0.57, "rev-vdW-DF2": 0.73, "ωB97M-V": 0.83}, "agreement": "The slab's 5 methods with dispersion agree on the sign, and span 0.26 eV, or 41% of r²SCAN+rVV10's value."}, {"quantity": "reaction energy with all the products on the surface, from the reactants apart", "eV": {"r²SCAN+rVV10": -0.35, "HSE06-D3(BJ)": -0.51, "optB88-vdW": -0.22, "rev-vdW-DF2": -0.14, "ωB97M-V": -0.39}, "agreement": "The slab's 5 methods with dispersion agree on the sign, and span 0.37 eV, or 106% of r²SCAN+rVV10's value."}], "notes": ["Where two minima follow each other on the path, the saddle between them wasn't located. They can differ in conformation or in bonding."], "states": [{"state": "the saddle", "is": "a saddle", "energy_eV": 0.64, "lengths_Å": {"C113–O103": 2.04, "I114–Al84": 4.7, "C113–I114": 2.92, "O103–Al84": 1.8}, "angles_deg": {"I114–C113–O103": 145, "Al84–O103–C113": 98, "C113–I114–Al84": 36, "O103–Al84–I114": 80}, "imaginary_wavenumber_per_cm": 326, "bonded_neighbours_Å": {"Al84": "O77 1.72, O87 1.79, O103 1.80, O100 1.80", "O103": "H104 0.97, Al84 1.80", "C113": "H119 1.08, H118 1.08, C112 1.47", "I114": "none"}, "bader_charges_e": {"Al84": 2.58, "O103": -1.28, "C113": 0.07, "I114": -0.57, "sum over the atoms from the gas": -0.08}, "gap_eV": {"r²SCAN+rVV10": 2.99, "HSE06-D3(BJ)": 3.71}, "dipole_e_Å": -0.48, "other_bonds_since_the_reactants": "O69–H108 formed, and O79–H108 parted"}, {"state": "the settled product", "bonded_neighbours_Å": {"Al84": "O87 1.78, O77 1.80, O100 1.81, O103 1.87, I114 3.04", "O103": "H104 1.02, C113 1.46, Al84 1.87", "C113": "H119 1.09, H118 1.09, O103 1.46, C112 1.51", "I114": "Al84 3.04"}, "bader_charges_e": {"Al84": 2.57, "O103": -1.33, "C113": 0.46, "I114": -0.75}, "gap_eV": {"r²SCAN+rVV10": 3.51, "HSE06-D3(BJ)": 4.13}, "dipole_e_Å": -0.35}], "notes_on_the_results": {"doubts": ["By the path's start, O69–H108 formed, and O79–H108 parted too. The energies include that."]}}], "rates": {"about": "Rates are by transition-state theory, from each named method's energies on r²SCAN+rVV10's structures, with a value for each temperature. The spread is the range of the methods' logarithms. rev-vdW-DF2 and optB88-vdW are close kin, so their agreement shows little. Gases are ideal, with their translation, rigid rotation, symmetry number and spin. Calculated vibrations are r²SCAN+rVV10's harmonic ones, of the whole molecule and of the surface's light atoms that it engages. A small imaginary one counts as real, and any under 50 cm⁻¹ is raised to that. Estimated vibrations come from a rule of ours, which turns a gas's rigid motions into soft vibrations and is fitted to calculated ones, so their prefactors are only typical ones. On 919 calculated states, most of them outside that fit, it misses the free energy's thermal part by 12% on average (about 13-fold in a rate at 280 °C), and by far more with bulky ligands, so it's shifted to match a like calculated state where there is one. Every site is taken to cover 0.2 nm², to match the calculated one, to ignore its neighbours and to trap each molecule that strikes it while it's empty. Desorption follows from that by detailed balance. “At once” marks a constant over kT/h, about 10¹³ s⁻¹, where this theory fails and no spread is given. A reaction's rate is how fast an unreacted site is converted for good, if that were its only reaction. A product can fall back until its by-product leaves, or until a further step uses it up, which is assumed to take a second. Only the time that a site spends unreacted is counted, so a rate can exceed that step's. The rate includes the wait for a molecule, so it can't exceed the collisions, and methods that all reach that limit may still differ on the barrier. Tunnelling, other conformers and a weakly bound molecule's free gliding are left out, so the spread isn't the whole error. These are single steps on an ideal face, and not rates of growth.", "celsius": [150, 250, 350, 450], "gas_pressure_Pa": 10, "log10_collisions_with_a_site_per_second": [4.3, 4.3, 4.2, 4.2], "the_whole_molecule": {"vibrations": "calculated", "entropy_of_adsorption_J_per_mol_K_at_250_C_and_1_bar": -161, "desorption": {"log10_prefactor_per_second_at_250_C": 16.4, "arrhenius_activation_energy_eV_at_250_C": {"r²SCAN+rVV10": 0.55, "rev-vdW-DF2": 0.48, "optB88-vdW": 0.65, "HSE06-D3(BJ)": 0.66, "ωB97M-V": 0.6}, "log10_rate_constant_per_second": {"r²SCAN+rVV10": [9.9, 11.2, 12.0, 12.6], "rev-vdW-DF2": [10.6, 11.8, 12.5, 13.0], "optB88-vdW": [8.7, 10.2, 11.2, 11.9], "HSE06-D3(BJ)": [8.5, 10.1, 11.1, 11.8], "ωB97M-V": [9.3, 10.7, 11.6, 12.2], "spread": [2.1, 1.7, 1.4, 1.2]}}, "log10_share_of_sites_taken_if_it_did_not_react": {"r²SCAN+rVV10": [-5.6, -6.9, -7.8, -8.4], "rev-vdW-DF2": [-6.3, -7.5, -8.3, -8.8], "optB88-vdW": [-4.4, -5.9, -7.0, -7.7], "HSE06-D3(BJ)": [-4.2, -5.8, -6.8, -7.6], "ωB97M-V": [-4.9, -6.4, -7.3, -8.0], "spread": [2.1, 1.7, 1.5, 1.2]}}, "reactions": [{"equation": "O–H* + EtI → O–C₂H₅* + HI", "vibrations": "calculated", "over_its_transition_state_from_the_bound_molecule": {"log10_prefactor_per_second_at_250_C": 12.0, "arrhenius_activation_energy_eV_at_250_C": {"r²SCAN+rVV10": 0.74, "rev-vdW-DF2": 0.72, "optB88-vdW": 0.78, "HSE06-D3(BJ)": 0.81, "ωB97M-V": 0.87}, "log10_rate_constant_per_second": {"r²SCAN+rVV10": [3.1, 4.8, 6.0, 6.8], "rev-vdW-DF2": [3.4, 5.0, 6.1, 6.9], "optB88-vdW": [2.7, 4.5, 5.7, 6.6], "HSE06-D3(BJ)": [2.3, 4.2, 5.4, 6.3], "ωB97M-V": [1.6, 3.6, 4.9, 5.9], "spread": [1.8, 1.4, 1.2, 1.0]}}, "log10_reverse_rate_constant_per_second": {"r²SCAN+rVV10": [12.1, 12.1, 12.1, 12.1], "rev-vdW-DF2": [12.1, 12.1, 12.1, 12.1], "optB88-vdW": [11.8, 11.9, 11.9, 11.9], "HSE06-D3(BJ)": [10.9, 11.2, 11.3, 11.4], "ωB97M-V": [10.9, 11.1, 11.3, 11.4], "spread": [1.2, 1.0, 0.8, 0.7]}, "desorption_of_its_by_product": {"log10_rate_constant_per_second": {"r²SCAN+rVV10": ["at once", "at once", "at once", "at once"], "rev-vdW-DF2": ["at once", "at once", "at once", "at once"], "optB88-vdW": ["at once", "at once", "at once", "at once"], "HSE06-D3(BJ)": [12.6, "at once", "at once", "at once"], "ωB97M-V": ["at once", "at once", "at once", "at once"]}}, "log10_chance_that_a_colliding_molecule_reacts_before_it_leaves": {"r²SCAN+rVV10": [-6.8, -6.4, -6.0, -5.8], "rev-vdW-DF2": [-7.3, -6.7, -6.4, -6.1], "optB88-vdW": [-6.0, -5.7, -5.5, -5.3], "HSE06-D3(BJ)": [-6.2, -5.9, -5.7, -5.5], "ωB97M-V": [-7.7, -7.1, -6.7, -6.3], "spread": [1.7, 1.4, 1.2, 1.0]}, "log10_rate_per_site_per_second_if_it_were_the_only_reaction": {"r²SCAN+rVV10": [-2.5, -2.1, -1.8, -1.6], "rev-vdW-DF2": [-3.0, -2.5, -2.1, -1.9], "optB88-vdW": [-1.7, -1.4, -1.3, -1.1], "HSE06-D3(BJ)": [-1.9, -1.7, -1.4, -1.3], "ωB97M-V": [-3.4, -2.8, -2.4, -2.1], "spread": [1.7, 1.4, 1.1, 1.0]}}, {"equation": "EtI → I* + C₂H₅*", "note": "By r²SCAN+rVV10 at 150 °C its product mostly falls back, so its rate rests on the assumed further step, and would be higher if that is quicker.", "vibrations": "calculated and estimated", "over_its_transition_state_from_the_bound_molecule": {"log10_prefactor_per_second_at_250_C": 12.0, "log10_rate_constant_per_second": {"r²SCAN+rVV10": [-2.8, 0.0, 1.9, 3.3], "rev-vdW-DF2": [-3.2, -0.3, 1.7, 3.1], "optB88-vdW": [-3.1, -0.2, 1.7, 3.1], "HSE06-D3(BJ)": [-4.7, -1.5, 0.6, 2.2], "ωB97M-V": [-5.7, -2.3, 0.0, 1.7], "spread": [2.9, 2.3, 1.9, 1.6]}}, "log10_rate_per_site_per_second_if_it_were_the_only_reaction": {"r²SCAN+rVV10": [-9.5, -10.2, -10.8, -11.2], "rev-vdW-DF2": [-11.9, -12.3, -12.5, -12.7], "optB88-vdW": [-11.0, -11.5, -11.9, -12.1], "HSE06-D3(BJ)": [-9.0, -8.7, -9.5, -10.1], "ωB97M-V": [-10.6, -9.9, -10.5, -10.9], "spread": [2.9, 3.6, 3.0, 2.6]}}]}, "run_times": ["placing of the adsorbate's starts, by geometry alone: 5 s on 4 vCPUs (Intel Xeon).", "relaxations with a learned potential, and not DFT, 2 runs (119 atoms): 2 to 46 s each on one shared H100.", "anneals by molecular dynamics, and relaxations with a learned potential, and not DFT, 3 runs (117 to 119 atoms): 44 to 85 s each on one shared H100.", "search for poses with the learned potential PET-MAD-S 1.6.0 and D3 (119 atoms): 1,245 s on 16 vCPUs (AMD EPYC).", "r²SCAN+rVV10 relaxation, with the learned potential PET-MAD choosing the steps, 14 runs (111 to 119 atoms): 35 to 193 s each on 16 vCPUs (AMD EPYC, Intel Xeon).", "r²SCAN+rVV10 single point, with a search for lower electronic states, 20 runs (111 to 119 atoms): 37 to 300 s each on 16 vCPUs (AMD EPYC, Intel Xeon).", "r²SCAN+rVV10 relaxation of a molecule in the DFT code, with the learned potential PET-MAD choosing the steps, 2 runs (2 to 8 atoms): 17 to 20 s each on 8 vCPUs (AMD EPYC, Intel Xeon).", "r²SCAN+rVV10 single point of a molecule in the DFT code, with a search for lower electronic states, 2 runs (2 to 8 atoms): 14 to 20 s each on 8 vCPUs (AMD EPYC).", "search for the step's paths with the learned potential PET-MAD and D3(BJ), 2 runs (119 atoms): 5,811 to 6,018 s each on 32 vCPUs (AMD EPYC, Intel Xeon).", "first guesses at the step's saddles with the learned potential PET-MAD and D3(BJ), 2 runs (119 atoms): 382 to 523 s each on 16 vCPUs (Intel Xeon).", "searches for saddles and their ends with a learned potential, and not DFT, 6 runs (119 atoms): 28 to 591 s each on one shared H100.", "turning groups about their bonds, with no energies, 2 runs: 2 s each on 4 vCPUs (AMD EPYC).", "checks of the proposed structures with the learned potential PET-MAD and D3(BJ), 2 runs (119 atoms): 192 to 235 s each on 8 vCPUs (Intel Xeon).", "r²SCAN+rVV10 search for saddles and their ends in the DFT code, with the learned potential PET-MAD choosing the steps, 2 runs (119 atoms): 2,244 to 2,271 s each on 32 vCPUs (Intel Xeon).", "rev-vdW-DF2 single point of a molecule in the DFT code, with a search for lower electronic states, 2 runs (2 to 8 atoms): 15 to 20 s each on 8 vCPUs (AMD EPYC).", "optB88-vdW single point of a molecule in the DFT code, with a search for lower electronic states, 2 runs (2 to 8 atoms): 20 to 24 s each on 8 vCPUs (AMD EPYC, Intel Xeon).", "HSE06-D3(BJ) single point of a molecule in the DFT code, with a search for lower electronic states, 2 runs (2 to 8 atoms): 22 to 30 s each on 8 vCPUs (AMD EPYC, Intel Xeon).", "ωB97M-V single point of a molecule in the DFT code, with a search for lower electronic states, 2 runs (2 to 8 atoms): 49 s each on 8 vCPUs (AMD EPYC).", "rev-vdW-DF2 single point, with a search for lower electronic states, 3 runs (111 to 119 atoms): 30 to 62 s each on 16 vCPUs (AMD EPYC, Intel Xeon).", "optB88-vdW single point, with a search for lower electronic states, 3 runs (111 to 119 atoms): 39 to 160 s each on 16 vCPUs (AMD EPYC, Intel Xeon).", "HSE06-D3(BJ) single point, with a search for lower electronic states (111 atoms): 14 s on one H200.", "ωB97M-V single point, with a search for lower electronic states (111 atoms): 23 s on one H200.", "rev-vdW-DF2 single points on 7 structures in the DFT code, with a search for lower electronic states (119 atoms): 358 s on 16 vCPUs (Intel Xeon).", "optB88-vdW single points on 7 structures in the DFT code, with a search for lower electronic states (119 atoms): 226 s on 16 vCPUs (AMD EPYC).", "HSE06-D3(BJ) single points on 7 structures in the DFT code, with a search for lower electronic states (119 atoms): 1,583 s on 16 vCPUs (Intel Xeon).", "ωB97M-V single points on 7 structures in the DFT code, with a search for lower electronic states (119 atoms): 2,383 s on 16 vCPUs (AMD EPYC).", "HSE06-D3(BJ) single point, with a search for lower electronic states, 2 runs (119 atoms): 198 to 385 s each on 16 vCPUs (AMD EPYC, Intel Xeon).", "ωB97M-V single point, with a search for lower electronic states, 2 runs (119 atoms): 328 to 978 s each on 16 vCPUs (AMD EPYC, Intel Xeon).", "rev-vdW-DF2 single points on 3 structures in the DFT code, with a search for lower electronic states (119 atoms): 211 s on 16 vCPUs (AMD EPYC).", "optB88-vdW single points on 3 structures in the DFT code, with a search for lower electronic states (119 atoms): 255 s on 16 vCPUs (AMD EPYC).", "HSE06-D3(BJ) single points on 3 structures in the DFT code, with a search for lower electronic states (119 atoms): 1,151 s on 16 vCPUs (AMD EPYC).", "ωB97M-V single points on 3 structures in the DFT code, with a search for lower electronic states (119 atoms): 2,476 s on 16 vCPUs (Intel Xeon).", "r²SCAN+rVV10 force constants by finite differences in the DFT code, 9 runs (111 to 119 atoms): 443 to 1,172 s each on 16 vCPUs (AMD EPYC, Intel Xeon).", "r²SCAN+rVV10 force constants by finite differences in the DFT code, 2 runs (2 to 8 atoms): 81 to 390 s each on 8 vCPUs (Intel Xeon)."]}